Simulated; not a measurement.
{"material": "amorphous Ta₆₉La₃₁ oxide", "family": "optical oxide films and glasses", "design": {"base": "Ta", "second": "La", "second_percent": 31, "third": null, "third_percent": 0, "fourth": null, "fourth_percent": 0}, "nominal_atomic_percent": {"La": 9.72, "O": 68.65, "Ta": 21.63}, "method": "The learned potential PET-MAD-S 1.6 cooled 6 melts of about 102 atoms (starting temperature 4300 to 4500 K) at 95 to 99 K/ps, with its pressure corrected to DFT's, to 45% of their starting temperature, and then to 300 K in a few ps. r²SCAN+rVV10 then relaxed each glass's atoms and volume at 0 K. Springs kept the hot anions from pairing. So fast a quench leaves more disorder than a real glass has, and the composition may really crystallise or unmix. VASP then calculated the cells in r²SCAN+rVV10 at one k-point, without spin. A cell counts as relaxed if no force is over 0.15 eV/Å. A learned potential proposes how the ions follow a strain or a field, and directions in which it slides are pinned. That can leave one cell's modulus a fifth too high. The moduli are Voigt's averages, an upper bound. Neighbours are counted within 1.32 times the cation's usual distance to its three nearest anions, and their means are over the cations. The mean bond length averages each kind of bond's median. The formation energy is from the elements' crystals and molecules, whose runs had their own cutoff and k-meshes, with no correction. The electrons' responses are plain r²SCAN's. The spectrum is of independent electrons on a finer mesh, with the empty bands raised by HSE06's shift. Tauc's line is fitted where α is 30,000 to 200,000 per cm, and no gap is given where it ends well below the cells' lowest transitions. The index is at 633 nm, from ε∞ in a finite field, with that spectrum's dispersion.", "check_against_measurements": {"summary": "Against measurements on dense films and bulk glasses of oxides and oxynitrides, this method's mean error, and its root-mean-square error in a change, were: density 1% low and 5% (45 cases); Young's modulus 18% low and 21% (29 cases); index 1% high and 3% (34 cases); dielectric constant κ 3% low and 37% (76 cases); Tauc gap 13% low and 23% (31 cases, and 1 with no value). Over amorphous materials of all sorts, they were 1% high and 2% for 50 bond lengths, and 1% high and 13% for 53 coordination numbers. No formation energy or thermal conductivity was compared.", "properties": {"density": {"bar": "met", "least_change_taken_as_resolved": "12%"}, "Young's modulus": {"bar": "missed, with an error in a change of 21% (23% among films), against a bar of 11% and 64% for predicting no change", "least_change_taken_as_resolved": "26%"}, "refractive index": {"bar": "missed, with an error in a change of 4.1% among films, against a bar of 3.5% and 19% for predicting no change", "least_change_taken_as_resolved": "7%"}, "dielectric constant κ": {"bar": "missed, with an error in a change of 37% (45% among films), against a bar of 15% and 90% for predicting no change", "least_change_taken_as_resolved": "57%"}, "Tauc gap": {"bar": "missed, with an error in a change of 23%, against a bar of 9% and 39% for predicting no change", "least_change_taken_as_resolved": "26%"}, "mean bond length": {"bar": "missed, with an error in a change of 2.7% among films, against a bar of 2% and 22% for predicting no change", "least_change_taken_as_resolved": "4%"}, "mean coordination number": {"bar": "missed, with an error in a change of 13% (15% among films), against a bar of 10% and 69% for predicting no change", "least_change_taken_as_resolved": "17%"}}}, "known_limit": "In the comparison with measurements, five of nine films with much La or Zr had a calculated κ of 1.6 to 1.8 times the measured one, though two of LaLuO₃ had a third too little. So a rise in κ that comes from adding either may not be real.", "density_g_per_cm3": {"mean": 7.369, "standard_error": 0.137, "cells": 6}, "youngs_modulus_gpa": {"mean": 85.733, "standard_error": 8.851, "cells": 5}, "refractive_index": {"mean": 2.054, "standard_error": 0.025, "cells": 4}, "static_dielectric_constant": {"mean": 18.866, "standard_error": 1.109, "cells": 4}, "tauc_gap_ev": {"mean": 4.932, "standard_error": 0.046, "cells": 4}, "mean_coordination": {"mean": 6.318, "standard_error": 0.092, "cells": 6}, "mean_bond_length_angstrom": {"mean": 2.172, "standard_error": 0.006, "cells": 6}, "formation_energy_ev_per_atom": {"mean": -3.287, "standard_error": 0.008, "cells": 6}, "reuss_lower_bound_on_youngs_modulus_gpa": 75.162, "neighbours": {"La": {"O": {"number": 7.6, "median_distance_angstrom": 2.511}}, "O": {"La": {"number": 1.086, "median_distance_angstrom": 2.511}, "Ta": {"number": 1.802, "median_distance_angstrom": 1.967}}, "Ta": {"O": {"number": 5.735, "median_distance_angstrom": 1.967}}}, "spectrum": {"note": "Near and below the gap it includes the defect states that so fast a quench leaves.", "photon_energy_ev": [3.9, 4.4, 4.9, 5.4, 5.9, 6.4, 6.9, 7.4, 7.9], "epsilon_2": [0.0, 0.0, 0.031, 0.475, 1.778, 3.769, 5.148, 5.354, 4.997]}, "notes_on_the_results": {"remarks": ["Cell 1 gave no elastic constants. They came out unstable, which this method's noise can cause.", "HSE06's highest filled and lowest empty levels at Γ, which may be a defect's, lie 4.80, 5.14, 4.79, 4.69 eV apart in the cells. It puts the six levels on each side of the gap 1.07 eV further apart, on average, than r²SCAN does.", "Tauc's line is fitted to the cells' mean r²SCAN spectrum of independent electrons, raised by that much, where α is 30,000 to 200,000 cm⁻¹. α first reaches 10,000 cm⁻¹ at 5.10 eV and 100,000 cm⁻¹ at 5.65 eV.", "The cells' own indices are 2.096, 1.982, 2.077, 2.060, and those cells' mean density is 7.276 g/cm³."]}, "run_times": ["melt and quench on the learned potential PET-MAD-S 1.6 (with VASP's single points, to correct its pressure), 6 runs (102 atoms): 4,970 to 8,666 s each on 4 vCPUs (AMD EPYC, Intel Xeon).", "r²SCAN+rVV10 relaxation in VASP, 6 runs (102 atoms): 868 to 3,652 s each on 16 vCPUs (AMD EPYC, Intel Xeon).", "r²SCAN response to a field in VASP, 4 runs (102 atoms): 2,252 to 4,340 s each on 16 vCPUs (AMD EPYC, Intel Xeon).", "r²SCAN+rVV10 force constants in VASP, 4 runs (102 atoms): 817 to 1,927 s each on 16 vCPUs (AMD EPYC).", "r²SCAN+rVV10 elastic constants in VASP, with no result: 1,666 s on 16 vCPUs (AMD EPYC).", "HSE06 levels in VASP, 4 runs (102 atoms): 387 to 730 s each on 16 vCPUs (AMD EPYC).", "r²SCAN optical spectrum in VASP, 4 runs (102 atoms): 816 to 1,648 s each on 16 vCPUs (AMD EPYC, Intel Xeon).", "r²SCAN+rVV10 elastic constants in VASP, 5 runs (102 atoms): 1,815 to 3,000 s each on 16 vCPUs (AMD EPYC)."]}